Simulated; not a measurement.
{"conductor": "Mo (bcc)", "grain_boundary": "asymmetric 52.2° boundary (3 -4 0)/(2 -11 10) (Σ75)", "guest": "Cl", "series": ["Cl at the asymmetric 52.2° boundary (3 -4 0)/(2 -11 10) (Σ75) of Mo (bcc)", "2.69 guests per nm² at the asymmetric 52.2° boundary (3 -4 0)/(2 -11 10) (Σ75) of Mo (bcc)"], "method_of_the_energies": "Plane-wave PAW DFT in our DFT code, at 0 K, without vibrations or spin–orbit coupling. The periodic cell has 302 atoms, and two boundaries about 16 Å apart, which an inversion makes alike. r²SCAN relaxed its atoms (to 0.015 eV/Å, on a coarser mesh, and without the program's test for saddles) and its third vector. The energies are single points on a mesh of 14 k-points in the whole zone, in a single layer along the normal, with a Gaussian smearing of 0.15 eV extrapolated to none, and with the search for lower electronic states on. Those in PBEsol and RPBE are on r²SCAN's structures, scaled evenly to each method's own bulk volume. The plane waves fade out smoothly around 540 eV in r²SCAN, 510 eV in PBEsol and 510 eV in RPBE. The segregation energy is the mean cost of moving a guest to the boundary from the perfect crystal, so a negative one favours the boundary. In the perfect crystal the guest has the lowest of 3 forms that r²SCAN relaxed, in holes that a learned potential proposed or in an atom's place. That cell is fixed, and has 144 sites and 64 k-points. Any of the host's atoms that are gained or lost count at the bulk's energy. The clean boundary has the same cutoffs and k-points.", "method_of_the_resistance": "Landauer transmission at zero bias between two semi-infinite perfect crystals, from plane-wave PAW DFT in our DFT code, in r²SCAN, PBEsol and LAK (the meta-GGA of Lebeda, Aschebrock and Kümmel), all on one structure. The junction's potential comes from a slab of 440 atoms, with about 15 Å or more of each crystal, k-points that span 38 Å or more, a Gaussian smearing of 0.1 eV and no search for lower electronic states. Each crystal's potential comes from a bulk run of its own. The plane waves fade out smoothly around 540 eV in r²SCAN, 510 eV in PBEsol and 570 eV in LAK. The conductance per area, G, is averaged over the electrons' energies at 300 K, with the atoms at rest, and is summed over 32 inequivalent k-points in r²SCAN, on a fixed mesh of 10×6. With G₁ and G₂ the perfect crystals' ballistic conductances, the specific resistance is 1/G − (1/G₁ + 1/G₂)/2, a formula that takes the arriving electrons' directions to be randomised. 1 fΩ m² is 10⁻¹⁵ Ω m². The junction is one boundary of the periodic cell, cut midway to the next on each side, and not relaxed again. The program's second, refined self-consistent run was left out.", "structure_found_by": "The clean boundary is the lowest that r²SCAN relaxed after a search on learned potentials. Each of its repeats was given 4 guests. 2 independent searches, and one more from their best, made 3,805 trials on the learned NEP89 and PET-MAD-XS, many with annealing, that varied the guests' places and the host's atoms. The learned PET-MAD ranked the best, and another learned potential annealed the lowest again. r²SCAN relaxed 8 candidates, and this is the lowest that ended soundly, as the relaxation's mesh ranked them. No larger repeat was tried, and the search kept the boundary to a layer about 10 Å thick. The host could rebuild, so the added resistance includes any change of the host's own form, and the segregation energy any gain that the clean boundary's search had missed.", "tests": "For three lone O and C atoms at such boundaries in Ru and Cu, finer meshes at the boundary changed the segregation energy by at most 0.025 eV (2.5%). A finer sum over k-points, with 15 Å of each crystal in place of 11, changed the added resistance by at most 3% of itself. Thicker grains weren't tested with a guest. Without one, grains about 1.7 times as thick changed the resistance by 7% in MoSi2, by 4% in Cu and by under 2% in seven other conductors. On 15 ordered grain boundaries in 11 conductors, 25 Å of each crystal in the slab changed the resistance by at most 0.5%. As a second code, SIESTA with TBtrans repeated 21 of our smaller general boundaries and faults in PBEsol, on the same structures and by the same formula. Of those, 9 had guests, and all were drawn at random. Our DFT code's whole resistance differed from SIESTA's by a median 0.9%, and by at most 19%.", "lab_check": "We found no usable measurement of what a known amount of an impurity adds to a boundary's resistance. On elemental metals' clean boundaries this method missed its lab check, as in earlier studies, since real polycrystals resisted up to several times as much. These energies haven't been compared with measurements.", "geometry": {"chosen": "At random, from the boundaries with unlike planes on the two sides that fit a small periodic cell, are turned by over 15° and lie over 10° from a symmetric one, leaving out those near Σ3 to Σ11. It stands for a general boundary, but isn't a draw from a real film's.", "lower grain": {"plane": "(3 -4 0)", "along_x": "[0 0 -1]"}, "upper grain": {"plane": "(2 -11 10)", "along_x": "[-1 -2 -2]"}, "disorientation_deg": 52.2, "that_smallest_equivalent_rotation's_axis_from_the_boundary's_normal_deg": 90, "sigma": 75, "largest_strain_of_either_grain_in_the_plane_percent": 0.0, "r²SCAN_lattice_constants_A": [3.151, 3.151, 3.151]}, "doubts": ["Some of these results are doubtful; see the notes after them."], "guests_per_nm2": 2.69, "segregation_energy_eV": {"r²SCAN": -3.2, "PBEsol": -2.72, "RPBE": -2.85}, "resistance": {"r²SCAN": {"specific_resistance_fOhm_m2": 1.16, "conductance_per_fOhm_m2": 0.4985, "perfect_crystal's_ballistic_conductance_per_fOhm_m2": {"lower grain": 1.19, "upper grain": 1.17}, "percent_of_channels_reflected": {"lower grain": 58.0, "upper grain": 57.3}, "percent_that_must_reflect_for_want_of_a_channel_at_the_same_wavevector_of_this_cell": {"lower grain": 6.0, "upper grain": 4.0}, "change_in_the_resistance_on_every_other_k_point_percent": 0.2}, "PBEsol": {"specific_resistance_fOhm_m2": 1.1, "conductance_per_fOhm_m2": 0.5201, "perfect_crystal's_ballistic_conductance_per_fOhm_m2": {"lower grain": 1.22, "upper grain": 1.21}, "percent_of_channels_reflected": {"lower grain": 57.5, "upper grain": 56.9}, "percent_that_must_reflect_for_want_of_a_channel_at_the_same_wavevector_of_this_cell": {"lower grain": 5.0, "upper grain": 4.0}, "change_in_the_resistance_on_every_other_k_point_percent": -0.1}, "LAK": {"specific_resistance_fOhm_m2": 1.23, "conductance_per_fOhm_m2": 0.4747, "perfect_crystal's_ballistic_conductance_per_fOhm_m2": {"lower grain": 1.15, "upper grain": 1.13}, "percent_of_channels_reflected": {"lower grain": 58.6, "upper grain": 57.9}, "percent_that_must_reflect_for_want_of_a_channel_at_the_same_wavevector_of_this_cell": {"lower grain": 6.0, "upper grain": 4.0}, "change_in_the_resistance_on_every_other_k_point_percent": 0.2}}, "its_range_across_methods_as_percent_of_their_mean": 10.9, "resistivity_that_one_such_boundary_across_a_line_every_10_nm_would_add_uOhm_cm": {"r²SCAN": 11.6, "PBEsol": 11.0, "LAK": 12.3}, "the_clean_boundary": {"r²SCAN_energy_J_m2": 2.03, "specific_resistance_fOhm_m2": {"r²SCAN": 0.945, "PBEsol": 0.906, "LAK": 0.999}}, "added_resistance": {"fOhm_m2": {"r²SCAN": 0.212, "PBEsol": 0.194, "LAK": 0.228}, "as_percent_of_the_clean": {"r²SCAN": 22.5, "PBEsol": 21.4, "LAK": 22.8}, "agreement": "Every method has the resistance rise.", "fOhm_m2_on_every_other_k_point": {"r²SCAN": 0.217, "PBEsol": 0.193, "LAK": 0.232}}, "the_boundary": {"about": "In r²SCAN, against the perfect crystal with as many atoms. An atom is disturbed if its dozen or so nearest neighbours lie, as a root mean square, over 0.27 Å from their places on either side. Those counts, the distances and the holes are of the host's atoms alone. A guest's neighbours reach to 1.25 times its shortest bond to another element, allowing for the atoms' sizes.", "guests": [{"height_over_the_boundary's_plane_A": -1.0, "neighbours_A": [["Mo", 2.44], ["Mo", 2.47], ["Mo", 2.49], ["Mo", 2.6], ["Mo", 2.77]], "Voronoi_volume_A3": 16.8, "Bader_charge_e": -0.77}, {"height_over_the_boundary's_plane_A": 0.9, "neighbours_A": [["Mo", 2.49], ["Mo", 2.5], ["Mo", 2.55], ["Mo", 2.61], ["Cl", 2.84], ["Mo", 3.02]], "Voronoi_volume_A3": 18.0, "Bader_charge_e": -0.73}, {"height_over_the_boundary's_plane_A": 0.5, "neighbours_A": [["Mo", 2.41], ["Mo", 2.5], ["Mo", 2.52], ["Mo", 2.54]], "Voronoi_volume_A3": 17.6, "Bader_charge_e": -0.72}, {"height_over_the_boundary's_plane_A": -0.9, "neighbours_A": [["Mo", 2.4], ["Mo", 2.44], ["Mo", 2.51], ["Mo", 2.67], ["Cl", 2.84], ["Mo", 3.0]], "Voronoi_volume_A3": 17.7, "Bader_charge_e": -0.72}], "the_guest_in_the_bulk": {"sort": "in an atom's place", "neighbours_A": [["Mo", 2.48], ["Mo", 2.48], ["Mo", 2.49], ["Mo", 2.49], ["Mo", 2.75], ["Mo", 3.05], ["Mo", 3.06], ["Mo", 3.06], ["Mo", 3.06]], "Voronoi_volume_A3": 15.7, "Bader_charge_e": -0.8}, "with_the_guests": {"repeat's_area_A2": 148.9, "excess_volume_A3_per_A2": 0.68, "disturbed_atoms_per_nm2": 36.3, "thickness_of_their_layer_A": 6.5, "change_in_pairs_within_3.8_A_per_nm2": {"Mo–Mo": -18.8}, "shortest_distances_A": {"Mo–Mo": {"here": 2.45, "in_the_bulk": 2.73}}, "roomiest_hole's_distance_to_its_atoms_A": {"here": 3.5, "in_the_bulk": 1.76}}, "clean": {"repeat's_area_A2": 148.9, "excess_volume_A3_per_A2": 0.23, "disturbed_atoms_per_nm2": 31.6, "thickness_of_their_layer_A": 5.2, "change_in_pairs_within_3.8_A_per_nm2": {"Mo–Mo": -7.4}, "shortest_distances_A": {"Mo–Mo": {"here": 2.39, "in_the_bulk": 2.73}}, "roomiest_hole's_distance_to_its_atoms_A": {"here": 2.23, "in_the_bulk": 1.76}}}, "structure": {"repeat_in_the_plane_A": [[9.4523, 0.0, 0.0], [-3.1508, 15.7539, 0.0]], "lower_crystal": {"fills_the_heights_below_A": -0.158, "vectors_A": [[-3.1508, 0.0, 0.0], [0.0, -15.7539, 0.0], [1.5754, -2.2055, 0.3151]], "atoms_A": [["Mo", -4.726, 7.877, 0.0]]}, "atoms_between_A": [["Mo", 4.725, 7.87, -0.001], ["Mo", -1.575, 7.877, 0.0], ["Mo", 1.577, 7.884, 0.001], ["Mo", -0.001, 5.654, 0.297], ["Mo", 3.144, 5.655, 0.299], ["Mo", 6.295, 5.655, 0.301], ["Mo", 4.713, 3.448, 0.612], ["Mo", 7.867, 3.446, 0.613], ["Mo", 1.564, 3.443, 0.613], ["Mo", 3.139, 1.253, 0.942], ["Mo", 6.29, 1.245, 0.943], ["Mo", -0.009, 1.249, 0.946], ["Mo", 4.724, 14.813, 1.272], ["Mo", -1.579, 14.809, 1.281], ["Mo", 1.572, 14.808, 1.281], ["Mo", 0.008, 12.623, 1.604], ["Mo", 3.161, 12.616, 1.607], ["Mo", 6.308, 12.617, 1.607], ["Mo", 4.742, 10.421, 1.889], ["Mo", -1.561, 10.43, 1.903], ["Mo", 1.595, 10.432, 1.909], ["Mo", 0.013, 8.199, 2.179], ["Mo", 6.312, 8.211, 2.184], ["Mo", 3.164, 8.207, 2.188], ["Mo", 1.571, 5.96, 2.479], ["Mo", 7.873, 5.956, 2.481], ["Mo", 4.721, 5.962, 2.486], ["Mo", 6.281, 3.759, 2.814], ["Mo", 3.124, 3.76, 2.819], ["Mo", -0.024, 3.762, 2.824], ["Mo", 4.69, 1.577, 3.156], ["Mo", 7.842, 1.576, 3.157], ["Mo", 1.54, 1.574, 3.16], ["Mo", -0.023, 15.14, 3.489], ["Mo", 6.283, 15.128, 3.503], ["Mo", 3.126, 15.122, 3.504], ["Mo", 4.729, 12.932, 3.818], ["Mo", -1.569, 12.942, 3.84], ["Mo", 1.578, 12.948, 3.862], ["Mo", 0.032, 10.739, 4.112], ["Mo", 6.331, 10.738, 4.137], ["Mo", 3.175, 10.744, 4.149], ["Mo", -1.542, 8.503, 4.326], ["Mo", 1.619, 8.509, 4.347], ["Mo", 4.763, 8.53, 4.362], ["Mo", 6.321, 6.275, 4.615], ["Mo", 0.016, 6.269, 4.638], ["Mo", 3.153, 6.273, 4.645], ["Mo", 4.663, 4.065, 5.041], ["Mo", 7.824, 4.069, 5.045], ["Mo", 1.506, 4.066, 5.058], ["Mo", 6.216, 1.934, 5.349], ["Mo", 3.07, 1.926, 5.374], ["Mo", -0.081, 1.949, 5.383], ["Mo", 4.664, 15.463, 5.666], ["Mo", -1.612, 15.485, 5.705], ["Mo", 1.507, 15.513, 5.707], ["Mo", 0.005, 13.306, 5.97], ["Mo", 6.263, 13.276, 6.101], ["Mo", 3.236, 13.269, 6.118], ["Mo", -1.538, 10.889, 6.251], ["Mo", 1.676, 10.884, 6.303], ["Mo", 4.799, 11.01, 6.388], ["Mo", 0.1, 8.802, 6.502], ["Mo", 6.412, 8.796, 6.587], ["Mo", 3.257, 8.816, 6.598], ["Mo", 4.819, 6.579, 6.675], ["Mo", 7.961, 6.582, 6.694], ["Mo", 1.643, 6.597, 6.722], ["Mo", 6.103, 4.386, 7.271], ["Mo", 2.885, 4.321, 7.384], ["Mo", -0.218, 4.362, 7.541], ["Mo", 7.641, 2.273, 7.645], ["Mo", 1.334, 2.178, 7.651], ["Mo", 4.485, 2.268, 7.665], ["Mo", 9.241, 0.02, 7.745], ["Mo", 6.198, 0.074, 7.762], ["Mo", 3.052, 0.134, 7.895], ["Cl", 1.653, 12.755, 7.908], ["Cl", -1.69, 12.617, 7.916], ["Mo", 3.438, 6.494, 8.732], ["Mo", -1.312, 8.913, 8.732], ["Mo", 6.668, 6.56, 8.792], ["Mo", 4.914, 8.694, 8.814], ["Mo", 1.857, 8.998, 8.834], ["Mo", 0.325, 6.838, 8.848], ["Mo", 6.176, 10.951, 8.919], ["Mo", 3.698, 11.188, 8.92], ["Mo", 5.332, 13.613, 9.372], ["Cl", 0.24, 10.816, 9.39], ["Mo", 2.923, 13.997, 9.655], ["Cl", -0.287, 14.205, 9.806], ["Mo", 0.945, 0.036, 9.906], ["Mo", 7.689, 0.649, 10.003], ["Mo", 5.098, 1.293, 10.022], ["Mo", 2.509, 2.183, 10.055], ["Mo", -0.204, 2.851, 10.088], ["Mo", 6.608, 3.584, 10.107], ["Mo", 4.015, 4.312, 10.274], ["Mo", 1.349, 4.989, 10.469], ["Mo", 8.111, 5.707, 10.743], ["Mo", 5.359, 6.56, 10.932], ["Mo", 2.748, 7.366, 10.961], ["Mo", 6.913, 8.741, 11.087], ["Mo", 0.13, 8.001, 11.137], ["Mo", 4.32, 9.566, 11.198], ["Mo", 1.743, 10.265, 11.335], ["Mo", -0.982, 10.869, 11.47], ["Mo", 5.932, 11.725, 11.47], ["Mo", 3.342, 12.441, 11.603], ["Mo", -1.905, 13.863, 11.823], ["Mo", 0.773, 13.198, 11.831], ["Mo", 4.985, 14.633, 11.901], ["Mo", 2.39, 15.393, 12.012], ["Mo", 2.925, 0.381, 12.126], ["Mo", 0.298, 1.123, 12.202], ["Mo", 7.12, 1.851, 12.297], ["Mo", 4.493, 2.577, 12.361], ["Mo", 1.853, 3.324, 12.473], ["Mo", -0.798, 4.006, 12.604], ["Mo", 6.001, 4.738, 12.752], ["Mo", 3.351, 5.491, 12.87], ["Mo", 0.732, 6.217, 12.985], ["Mo", 7.525, 6.943, 13.134], ["Mo", 4.891, 7.71, 13.24], ["Mo", 2.27, 8.45, 13.33], ["Mo", -0.378, 9.177, 13.41], ["Mo", 6.452, 9.89, 13.532], ["Mo", 3.86, 10.651, 13.612], ["Mo", 1.242, 11.385, 13.713], ["Mo", -1.388, 12.1, 13.8], ["Mo", 5.467, 12.848, 13.907], ["Mo", 2.87, 13.592, 14.037], ["Mo", 0.253, 14.323, 14.093], ["Mo", -2.379, 15.044, 14.182], ["Mo", 7.61, 0.052, 14.3], ["Mo", 4.998, 0.794, 14.408], ["Mo", 2.371, 1.509, 14.479], ["Mo", -0.26, 2.248, 14.609], ["Mo", 6.558, 2.994, 14.718], ["Mo", 3.918, 3.708, 14.824], ["Mo", 1.277, 4.431, 14.945], ["Mo", 8.096, 5.183, 15.07], ["Mo", 5.446, 5.911, 15.189], ["Mo", 2.816, 6.632, 15.297], ["Mo", 0.193, 7.374, 15.418], ["Mo", 7.009, 8.118, 15.517], ["Mo", 4.374, 8.843, 15.624], ["Mo", 1.762, 9.578, 15.722], ["Mo", -0.857, 10.325, 15.813], ["Mo", 5.969, 11.065, 15.914], ["Mo", 3.354, 11.795, 16.017], ["Mo", 0.744, 12.538, 16.115]], "upper_crystal": {"fills_the_heights_above_A": 16.168, "vectors_A": [[-9.4523, 0.0, 0.0], [3.1508, -15.7539, 0.0], [-2.6256, 0.7352, 0.105]], "atoms_A": [["Mo", 3.895, -3.216, 16.115]]}}, "notes_on_the_results": {"doubts": ["The host has changed its form, which the added resistance includes. With the guests taken out again, r²SCAN relaxes it to 3.34 eV a repeat above the clean form, where it has 0.975 fΩ m² against the clean form's 0.945."]}, "run_times": ["search for the boundary's low forms, on the learned potentials NEP89, PET-MAD-XS and PET-MAD, 3 runs: 4,738 to 4,802 s each on 32 vCPUs (AMD EPYC, Intel Xeon).", "anneals by molecular dynamics, and relaxations with a learned potential, and not DFT (302 atoms): 550 s on one shared H100.", "r²SCAN relaxation of a form of the boundary, in our DFT code, 8 runs (300 to 306 atoms): 21 to 47 s each on one H200.", "r²SCAN single points of the grains' perfect crystals, in our DFT code, 2 runs (1 atoms): 7 to 11 s each on one H200.", "r²SCAN relaxation of the clean boundary, in our DFT code (294 atoms): 13 s on one H200.", "relaxations of the guest in the perfect crystal's holes, on the learned potential PET-MAD (145 atoms): 78 s on 32 vCPUs (Intel Xeon).", "r²SCAN relaxation of the guest in the perfect crystal, in our DFT code, 3 runs (144 to 145 atoms): 16 to 19 s each on one H200.", "r²SCAN single point of the perfect supercell, in our DFT code, 2 runs (144 atoms): 8 to 79 s each on one H200.", "r²SCAN single point of the guest in the perfect crystal, in our DFT code (144 atoms): 98 s on one H200.", "PBEsol relaxation of the bulk, in our DFT code (1 atoms): 7 s on 16 vCPUs (AMD EPYC).", "PBEsol single point of the guest in the perfect crystal, in our DFT code (144 atoms): 73 s on one H200.", "PBEsol single point of the perfect supercell, in our DFT code (144 atoms): 38 s on one H200.", "RPBE relaxation of the bulk, in our DFT code (1 atoms): 9 s on 16 vCPUs (AMD EPYC).", "RPBE single point of the guest in the perfect crystal, in our DFT code (144 atoms): 61 s on one H200.", "RPBE single point of the perfect supercell, in our DFT code (144 atoms): 38 s on one H200.", "r²SCAN single point of the bicrystal with its guests, in our DFT code (302 atoms): 167 s on one H200.", "PBEsol single point of the bicrystal with its guests, in our DFT code (302 atoms): 87 s on one H200.", "PBEsol single points of the grains' perfect crystals, in our DFT code (1 atoms): 12 s on one H200.", "RPBE single point of the bicrystal with its guests, in our DFT code (302 atoms): 98 s on one H200.", "RPBE single points of the grains' perfect crystals, in our DFT code (1 atoms): 12 s on one H200.", "r²SCAN single point of the bicrystal, in our DFT code (294 atoms): 154 s on one H200.", "PBEsol single point of the bicrystal, in our DFT code (294 atoms): 83 s on one H200.", "RPBE single point of the bicrystal, in our DFT code (294 atoms): 97 s on one H100.", "r²SCAN transmission in our DFT code, 3 runs (436 to 440 atoms): 490 to 521 s each on one H200.", "PBEsol transmission in our DFT code, 2 runs (436 to 440 atoms): 447 to 451 s each on one H200.", "LAK transmission in our DFT code, 2 runs (436 to 440 atoms): 551 to 591 s each on one H200.", "r²SCAN relaxation of the boundary with its guests taken out again, in our DFT code (294 atoms): 80 s on one H200."]}